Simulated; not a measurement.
{"material": "amorphous SiO₂/largely crystalline HfO₂ with an oxide layer of 50% Be and 50% C, at 3.6×10¹⁴ cations/cm²", "family": "thinner and thicker dipole layers between amorphous silica and largely crystalline hafnia", "design": {"dopant": "Be", "codopant": "C", "share": 50, "cations": 4}, "added_cations_1e14_per_cm2": {"Be": 1.81, "C": 1.81}, "method": "Learned potentials made this structure. NEP89 quenched the two films, and PET-MAD relaxed them, and then, with every mass set to 25 u, melted the middle of the stack at 5000 K, held it at 3200 K for 4.5 ps, cooled it to 1400 K in 9 ps and then to 100 K, and relaxed it. r²SCAN at 500 eV (PAW, Γ point, dipole correction) then relaxed it for up to 12 steps, towards 0.12 eV/Å. Atoms tagged 0 stayed where the potentials put them, and those tagged 2 moved as one body. The undoped stacks' and crystalline oxides' values were calculated beforehand in the DFT code, with the same PAW files. A threshold shift is the vacuum step of a blank, which is the same stack with a layer of HfO₂, less this stack's. In trials with C alone, at eight cations a cell, no chain of bonds joined the silica to the hafnia in 12 of 16 cells. The shift of such a cell is that of two separate faces with the oxide between them, and not of a bonded gate stack. About half of the carbon was free CO₂. The blank's layer has as many cations as this one. What HSE06 adds to the blank is taken from a blank with eight. No cell was tested for whether bonds still join the silica to the hafnia.", "check_against_measurements": "At this dose the method failed its check. With La, Al and Y, mean shifts from the blank were 0.165 V off, where predicting no shift gives 0.166, though the three came out in the measured order. From the stack with no layer, which wasn't the check's zero, they were 0.05 V off. The measured values were interpolated or scaled from other doses, and the other elements and quantities are unchecked at this one. No measured shift was compared for Be. No measured shift was compared for C.", "limits": "There is no silicon channel, gate metal or fixed charge, and the layer was put at the interface by hand. The potentials have no explicit long-range electrostatics. PET-MAD's energies favour large dipoles more than r²SCAN's do, so it probably exaggerates differences between layers. The slab's free faces can set its gap. The melt's height is fixed by an assumed volume for each oxide, which the added thickness mostly repeats.", "note": "This is one small glass. Its step scatters from glass to glass by 0.6 to 1.2 V, depending on the layer, so only the mean of many is a prediction. A state's shares are as the DFT code divides it among the atoms, and another division would give other shares.", "zero_of_the_shifts": "The blank only adds HfO₂ to HfO₂, which should shift nothing, yet its vacuum step lies 0.21 ± 0.05 V from that of the stack with no layer, for an unknown cause. So the zero of these shifts is unsure by about that much, and those from the blank were mostly more negative than the measured ones. This layer's mean shift is negative from the blank and positive from the stack with no layer, so the calculation doesn't show which way it moves a threshold.", "threshold_shift_of_all_cells_V": {"mean": -0.078, "standard_error": 0.097, "cells": 120, "mean_from_the_stack_with_no_layer": 0.145}, "r2SCAN": {"vacuum_step_hafnia_less_silica_eV": -1.728, "slab_gap_eV": 4.373, "highest_filled_state_shares": {"O": 0.95, "Si": 0.0, "Hf": 0.05, "Be": 0.0, "C": 0.0}, "lowest_empty_state_shares": {"O": 0.4, "Si": 0.0, "Hf": 0.6, "Be": 0.0, "C": 0.0}, "threshold_shift_V": 1.065, "largest_force_left_eV_per_angstrom": 1.033, "dopants": {"Be": {"effective_coordination_number": 2.95, "oxygen_bond_angstrom": 1.553, "share_of_its_oxygens_on_Si": 0.17, "share_of_its_oxygens_on_Hf": 1.0}, "C": {"effective_coordination_number": 2.44, "oxygen_bond_angstrom": 1.222, "share_of_its_oxygens_on_Si": 0.0, "share_of_its_oxygens_on_Hf": 0.4}}, "Si_O_Si_bridges": 44, "oxygens_on_one_Si": 8, "O_O_bonds": 0}, "structure_from_the_learned_potentials": {"cell_angstrom": [10.5, 10.5, 28.0], "elements": "O O O O O O O O O Si O O Si Si O Si Si Si O O O O O O O Si O O O O O Si O O O O O O O O O O Si Si Si O Si O O O Si O O O Si Si O O Si Si Si O Si O Si Si O O Si O Si Si O Hf O O Hf Hf Hf O O Hf Hf O O O O Hf O O O O Hf Hf Hf Hf Hf O O O O Hf Hf O O O Hf O Hf O O O Hf Hf O O Hf O O Hf O Hf O O O Hf Hf O O O O O O Hf O O O O O O O O O O O O O O O Be Be C O C", "tags": "0110111011010100010100100010011100100001110011011111110100010000010011112111221212211112112211111122211222221222112122222212122111112212221211111111111111", "positions_angstrom": [[2.528, 2.356, 7.977], [2.893, 8.1, 11.134], [9.201, 0.74, 10.679], [9.384, 2.866, 5.704], [1.178, 6.507, 14.263], [4.95, 1.914, 14.238], [8.91, 8.771, 10.916], [5.701, 1.542, 8.362], [4.265, 2.269, 10.538], [1.624, 7.962, 10.123], [9.777, 0.232, 5.974], [0.713, 6.784, 10.742], [1.121, 2.605, 8.751], [2.866, 1.706, 11.129], [4.651, 5.591, 5.434], [5.046, 5.304, 8.589], [5.757, 1.38, 6.75], [9.721, 9.828, 10.024], [10.267, 6.33, 7.79], [8.516, 2.009, 12.986], [6.161, 8.542, 8.092], [0.676, 4.146, 8.594], [6.995, 8.082, 12.732], [8.3, 8.687, 6.422], [2.06, 7.514, 8.575], [2.782, 2.344, 6.358], [3.075, 0.104, 11.087], [6.246, 7.569, 5.649], [6.214, 5.723, 7.557], [7.055, 7.193, 10.25], [0.788, 9.369, 10.158], [10.11, 5.785, 11.352], [2.756, 3.814, 5.67], [6.211, 10.37, 6.275], [6.975, 2.182, 10.647], [10.495, 1.789, 7.91], [9.468, 9.701, 8.428], [2.093, 6.323, 6.265], [4.251, 1.66, 6.136], [5.158, 9.097, 10.324], [0.326, 4.791, 12.405], [2.606, 2.116, 12.653], [6.706, 8.83, 6.595], [8.045, 3.649, 6.291], [3.96, 9.307, 11.385], [0.38, 9.362, 13.509], [3.29, 5.213, 6.253], [4.714, 9.372, 12.839], [2.165, 4.126, 14.295], [4.729, 6.644, 9.428], [2.091, 6.984, 15.51], [5.643, 4.055, 9.4], [1.531, 2.141, 10.254], [8.905, 6.508, 12.144], [1.117, 7.121, 7.304], [7.944, 1.292, 11.621], [1.428, 1.684, 5.71], [7.371, 4.934, 5.462], [9.78, 4.975, 8.556], [0.814, 4.909, 13.942], [6.162, 5.963, 5.952], [6.855, 2.518, 6.314], [9.676, 9.382, 6.858], [8.59, 4.231, 7.731], [10.389, 1.69, 6.278], [5.79, 7.869, 9.499], [3.717, 4.89, 7.783], [0.492, 8.458, 6.612], [6.33, 9.509, 13.13], [9.348, 5.094, 10.098], [5.653, 2.466, 9.73], [7.948, 7.646, 11.518], [3.475, 9.177, 22.566], [1.999, 1.93, 18.278], [5.435, 5.546, 16.837], [0.498, 1.721, 14.751], [1.726, 2.776, 22.135], [1.726, 8.025, 22.133], [8.781, 6.881, 18.465], [6.977, 6.736, 22.502], [3.485, 0.461, 18.872], [3.475, 5.362, 21.035], [5.226, 8.025, 22.134], [4.22, 3.232, 15.768], [8.763, 5.753, 16.814], [1.488, 6.052, 16.78], [7.235, 5.597, 18.879], [10.479, 0.112, 21.034], [3.11, 8.451, 18.486], [10.444, 5.558, 18.856], [10.473, 3.927, 22.559], [5.224, 9.492, 20.746], [6.884, 9.856, 16.61], [5.29, 1.655, 18.524], [1.744, 7.132, 18.591], [2.504, 2.195, 14.614], [3.456, 4.728, 17.071], [7.033, 0.382, 18.793], [10.476, 6.738, 22.502], [3.477, 1.487, 22.508], [1.726, 4.241, 20.744], [3.536, 9.689, 17.059], [9.174, 2.238, 14.856], [8.728, 9.496, 20.742], [1.728, 1.514, 20.554], [8.729, 6.767, 20.548], [8.726, 2.774, 22.128], [10.477, 9.179, 22.559], [7.118, 4.534, 17.164], [6.973, 3.925, 22.555], [5.222, 1.513, 20.548], [6.977, 1.486, 22.499], [8.728, 1.685, 18.295], [10.469, 4.383, 17.136], [5.226, 6.764, 20.55], [6.44, 3.177, 15.42], [5.224, 2.775, 22.129], [8.725, 4.244, 20.74], [8.731, 1.516, 20.546], [10.475, 5.361, 21.033], [1.728, 6.763, 20.55], [6.976, 0.109, 21.033], [1.806, 3.49, 16.855], [3.476, 3.928, 22.561], [5.215, 0.497, 16.877], [6.975, 5.361, 21.033], [3.476, 0.11, 21.039], [10.152, 4.28, 14.932], [6.982, 0.098, 12.14], [2.138, 8.516, 15.955], [3.761, 3.018, 18.372], [8.28, 8.706, 17.646], [1.729, 9.49, 20.742], [8.727, 8.028, 22.13], [0.05, 2.763, 18.459], [3.476, 6.736, 22.505], [10.476, 1.486, 22.505], [5.223, 4.242, 20.739], [10.139, 0.217, 18.732], [6.976, 9.177, 22.559], [6.862, 2.929, 18.352], [5.245, 8.426, 16.618], [3.176, 5.594, 18.811], [6.728, 9.775, 14.664], [3.616, 6.407, 15.609], [2.409, 10.353, 14.01], [8.415, 0.813, 16.371], [2.423, 0.908, 16.576], [8.809, 3.22, 16.747], [9.669, 9.362, 18.214], [4.932, 6.953, 16.325], [1.378, 9.863, 13.774], [10.498, 8.122, 18.521], [5.267, 2.756, 15.098]]}, "structure_after_r2SCAN": {"cell_angstrom": [10.5, 10.5, 28.0], "elements": "O O O O O O O O O Si O O Si Si O Si Si Si O O O O O O O Si O O O O O Si O O O O O O O O O O Si Si Si O Si O O O Si O O O Si Si O O Si Si Si O Si O Si Si O O Si O Si Si O Hf O O Hf Hf Hf O O Hf Hf O O O O Hf O O O O Hf Hf Hf Hf Hf O O O O Hf Hf O O O Hf O Hf O O O Hf Hf O O Hf O O Hf O Hf O O O Hf Hf O O O O O O Hf O O O O O O O O O O O O O O O Be Be C O C", "tags": "0110111011010100010100100010011100100001110011011111110100010000010011112111221212211112112211111122211222221222112122222212122111112212221211111111111111", "positions_angstrom": [[2.528, 2.356, 7.977], [2.856, 8.077, 11.134], [9.189, 0.748, 10.627], [9.384, 2.866, 5.704], [1.098, 6.609, 13.985], [4.803, 2.154, 14.002], [8.892, 8.776, 10.906], [5.701, 1.542, 8.362], [4.241, 2.298, 10.557], [1.602, 7.968, 10.107], [9.777, 0.232, 5.974], [0.646, 6.811, 10.685], [1.121, 2.605, 8.751], [2.842, 1.661, 11.077], [4.651, 5.591, 5.434], [5.046, 5.304, 8.589], [5.757, 1.38, 6.75], [9.712, 9.825, 10.014], [10.267, 6.33, 7.79], [8.428, 2.056, 12.841], [6.161, 8.542, 8.092], [0.676, 4.146, 8.594], [6.932, 8.116, 12.678], [8.3, 8.687, 6.422], [2.06, 7.514, 8.575], [2.782, 2.344, 6.358], [3.086, 0.082, 10.89], [6.246, 7.569, 5.649], [6.214, 5.723, 7.557], [7.066, 7.174, 10.223], [0.774, 9.378, 10.171], [10.055, 5.808, 11.288], [2.756, 3.814, 5.67], [6.211, 10.37, 6.275], [6.966, 2.228, 10.565], [10.495, 1.789, 7.91], [9.468, 9.701, 8.428], [2.093, 6.323, 6.265], [4.251, 1.66, 6.136], [5.154, 9.05, 10.333], [0.326, 4.756, 12.233], [2.511, 1.937, 12.621], [6.706, 8.83, 6.595], [8.045, 3.649, 6.291], [3.913, 9.295, 11.331], [-0.654, 9.496, 13.705], [3.29, 5.213, 6.253], [4.634, 9.437, 12.795], [2.166, 4.222, 14.138], [4.721, 6.637, 9.429], [1.962, 7.117, 15.254], [5.62, 4.062, 9.402], [1.504, 2.142, 10.249], [8.882, 6.519, 12.142], [1.117, 7.121, 7.304], [7.9, 1.299, 11.501], [1.428, 1.684, 5.71], [7.371, 4.934, 5.462], [9.78, 4.975, 8.556], [0.798, 4.981, 13.752], [6.162, 5.963, 5.952], [6.855, 2.518, 6.314], [9.676, 9.382, 6.858], [8.59, 4.231, 7.731], [10.389, 1.69, 6.278], [5.793, 7.848, 9.487], [3.717, 4.89, 7.783], [0.492, 8.458, 6.612], [6.266, 9.562, 12.999], [9.275, 5.113, 10.064], [5.612, 2.478, 9.709], [7.924, 7.655, 11.501], [3.303, 9.384, 22.239], [1.782, 2.053, 18.012], [5.272, 5.696, 16.542], [0.373, 1.835, 14.594], [1.554, 2.983, 21.808], [1.555, 8.232, 21.806], [8.656, 7.063, 18.145], [6.806, 6.943, 22.175], [3.314, 0.636, 18.572], [3.304, 5.568, 20.708], [5.055, 8.232, 21.807], [4.241, 3.226, 15.797], [8.632, 5.934, 16.496], [1.373, 6.121, 16.479], [7.092, 5.795, 18.553], [10.308, 0.319, 20.708], [3.018, 8.631, 18.328], [10.299, 5.759, 18.548], [10.302, 4.134, 22.232], [5.053, 9.699, 20.419], [6.732, 10.026, 16.43], [5.07, 1.912, 18.192], [1.63, 7.332, 18.242], [2.363, 2.265, 14.522], [3.305, 4.858, 16.788], [6.851, 0.591, 18.497], [10.305, 6.944, 22.175], [3.306, 1.694, 22.181], [1.555, 4.448, 20.417], [3.416, 9.808, 16.847], [9.054, 2.353, 14.668], [8.557, 9.703, 20.415], [1.557, 1.721, 20.227], [8.558, 6.974, 20.221], [8.554, 2.981, 21.801], [10.305, 9.386, 22.233], [6.982, 4.738, 16.846], [6.802, 4.132, 22.228], [5.051, 1.72, 20.221], [6.806, 1.693, 22.172], [8.545, 1.891, 18.03], [10.341, 4.543, 16.872], [5.054, 6.971, 20.223], [6.369, 3.393, 15.094], [5.053, 2.982, 21.802], [8.554, 4.451, 20.414], [8.56, 1.723, 20.219], [10.304, 5.568, 20.706], [1.557, 6.97, 20.223], [6.805, 0.316, 20.706], [1.655, 3.562, 16.568], [3.305, 4.135, 22.234], [5.049, 0.65, 16.62], [6.804, 5.568, 20.706], [3.305, 0.317, 20.712], [10.103, 4.406, 14.721], [6.916, 0.105, 11.966], [1.935, 8.59, 15.876], [3.484, 3.198, 18.212], [8.148, 8.903, 17.414], [1.557, 9.696, 20.415], [8.556, 8.234, 21.803], [-0.121, 2.956, 18.212], [3.304, 6.943, 22.178], [10.305, 1.693, 22.178], [5.052, 4.449, 20.412], [10.009, 0.419, 18.426], [6.805, 9.384, 22.232], [6.67, 3.132, 18.032], [5.109, 8.57, 16.387], [3.034, 5.783, 18.485], [6.663, 9.934, 14.498], [3.492, 6.593, 15.316], [1.616, 9.962, 13.513], [8.275, 0.985, 16.145], [2.292, 0.989, 16.283], [8.66, 3.403, 16.504], [9.543, 9.549, 17.933], [4.788, 7.104, 16.051], [0.472, 9.753, 13.629], [10.379, 8.316, 18.205], [5.191, 2.918, 14.898]]}, "run_times": ["melt and quench of 2 cells with the learned potential PET-MAD, 64 runs (154 atoms): 2,190 to 4,213 s each on 4 vCPUs (AMD EPYC, Intel Xeon).", "r²SCAN relaxation, 121 runs (154 atoms): 111 to 4,008 s each on 16 vCPUs (AMD EPYC, Intel Xeon).", "HSE06 single point, 4 runs (154 atoms): 328 to 388 s each on 16 vCPUs (AMD EPYC)."]}